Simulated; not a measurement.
{"formula": "ScCu2Zn", "space_group": "Fm-3m", "property": "Bader charges", "method": {"name": "r²SCAN, with Bader's analysis of the density", "program": "our DFT code", "known_error": "In our tests on over 100 crystals, our DFT code's and VASP's mean charges of an element differed by 0.01 e in the median, and by about 0.3 e at most, in perchlorates, where our DFT code's match a calculation with all the electrons."}, "notes": ["A Bader charge is not an oxidation state: in a salt it's usually smaller, and in an alloy it also counts how the atoms share the space.", "Our own script averages the atoms' charges, and gives any maximum of the density on a bond between two like atoms of a non-metal or metalloid to those atoms.", "Electrons between the atoms, as in an electride, count as an atom's unless the density has a maximum there."], "structure": {"cell": {"a": 6.129}, "sites": [["Sc", "4a", 0, 0, 0], ["Cu", "8c", 0.25, 0.25, 0.25], ["Zn", "4b", 0.5, 0.5, 0.5]], "relaxed_in": "r²SCAN", "starting_structure": "a calculated one from the Materials Project"}, "values": {"mean_charges_e": {"Sc": 1.53, "Cu": -0.67, "Zn": -0.18}, "mean_basin_volumes_Å3": {"Sc": 10.4, "Cu": 16.1, "Zn": 15.0}}, "ground_state": {"method": "r²SCAN", "program": "our DFT code", "energy_above_hull_meV_per_atom": 26, "magnetic_order": "none"}, "run_times": {"this_property": ["Our DFT code, r²SCAN single point with Bader charges (4 atoms, 15×15×15 k-mesh): 9 s on 4 vCPUs (AMD EPYC)."]}}